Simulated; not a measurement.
{"formula": "La2AgCuO2Se2", "space_group": "P-4m2", "property": "elastic stiffness", "method": {"name": "r²SCAN, from the stresses under small strains with the atoms relaxed, at 0 K", "program": "dft", "known_error": "In our tests of r²SCAN on semiconductors and insulators without moments, the bulk modulus was typically 6% from the measured one (167 crystals), and the shear modulus 4%, mostly too high (57)."}, "notes": ["The remaining notes are on the crystal's structure and ground state.", "r²SCAN binds monovalent Cu in oxides too weakly against divalent Cu and the metal, by about 0.1 eV for each Cu atom in our test against measurement. So it makes Cu₂O unstable against CuO and Cu, though the real one is stable.", "r²SCAN puts Cu's and Ag's filled d levels too high, so such a compound's gap is typically 0.6 to 1.1 eV too narrow, and can close."], "caution": "Some of these results are doubtful; see the notes after them.", "structure": {"cell": {"a": 4.096, "c": 9.142}, "sites": [["Ag", "1a", 0, 0, 0], ["La", "2g", 0, 0.5, 0.3664], ["Cu", "1b", 0.5, 0.5, 0], ["O", "1c", 0.5, 0.5, 0.5], ["O", "1d", 0, 0, 0.5], ["Se", "2g", 0, 0.5, 0.8163]], "relaxed_in": "r²SCAN", "starting_structure": "a calculated one from the Open Quantum Materials Database"}, "values": {"bulk_modulus_GPa": null, "shear_modulus_GPa": null, "young_modulus_GPa": null, "poisson_ratio": null, "elastically_stable": null, "elastic_constants_GPa": null, "density_g_per_cm3": 6.92}, "ground_state": {"method": "r²SCAN", "program": "dft", "energy_above_hull_meV_per_atom": 29, "magnetic_order": "none"}, "notes_on_the_results": {"notes": ["A strain of about 1% moves atoms by up to 0.42 Å, and that cell ends about 4 meV per atom below the relaxed crystal. So the crystal is unstable, or only a small barrier keeps it from a lower structure, and there are no reliable elastic constants. Atoms of the site Cu move furthest, one of them roughly along [20−1], under the strain ε₂ = +1%, ε₅ = −1.5% (x along a and y in the plane of a and b).", "A linear fit to the stresses all the same gives, in GPa, C₁₁ = 160, C₁₂ = 49.5, C₁₃ = 54.0, C₃₃ = 91.8, C₄₄ = −93.2, C₆₆ = 43.3 (atoms relaxed under strains of about 1%, x along a and y in the plane of a and b). By those the crystal would be mechanically unstable, but such a fit can't show that it is. These numbers may be far off, and don't count as results.", "That fit includes the lower structure's stress, so its numbers aren't this crystal's."]}, "run_times": {"this_property": ["r²SCAN relaxation in a fixed cell for the elastic constants, 2 runs (8 atoms, 128 k-points): 26 s (8 steps) and 27 s (9 steps) on 16 vCPUs (AMD EPYC).", "r²SCAN relaxation in a fixed cell for the elastic constants, 2 runs (8 atoms, 128 k-points, 3 steps): 27 s each on 4 vCPUs (AMD EPYC).", "Together these used 18 vCPU-minutes."]}}